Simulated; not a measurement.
{"formula": "SiC", "crystal": "3C-SiC", "space_group": "F-43m", "property": "how much a point defect lowers the lattice thermal conductivity", "of": {"defect": "Pd on C's site", "site": "4c (0.25, 0.25, 0.25)", "charge": 2, "unpaired_electrons": 0, "guest's_distance_from_that_site_in_r²SCAN_Å": 0.01, "masses_amu": {"Pd": 106.4, "C": 12.0}, "1e20_per_cm3_as_percent_of_the_atoms": 0.1}, "series": ["Defects on C's site in 3C-SiC, at a charge of +2, as scatterers of heat", "Pd on C's site in 3C-SiC, at each charge, as a scatterer of heat", "Pd on C's site in different crystals, at a charge of +2, as a scatterer of heat"], "method": {"programs": "VASP 6.6.1 for the forces, phono3py 4.13 for three-phonon scattering and the Boltzmann equation, FourPhonon 1.3 for four-phonon scattering, and our own scripts for the sum over the three lowest branches, isotope scattering (by Tamura's formula), relaxations, force constants and T-matrix", "steps": ["The defect's spin and starting structure were taken from a separate search of ours in VASP, among several structures. By that search's energies in r²SCAN, set against HSE06's band edges, this is its stable charge for Fermi levels from 0 to 1.75 eV above the valence-band top, in a gap of 2.23 eV.", "It was relaxed in r²SCAN in supercells of 64 and 216 sites, and from r²SCAN's structure in HSE06 and in PBEsol in 64, each at that method's own lattice constants, in a uniform background charge. Since one k-point can distort a defect in the small supercell, r²SCAN relaxed it there with 4 symmetric ones, and the force that one alone then leaves was taken out of the other two methods' relaxations. Its distances and stretching constants are given for the large supercell in r²SCAN, and for the small one in the other two.", "In each of those, force constants were calculated for the guest and its first neighbours, and for any far-moved or spin-bearing atoms and their neighbours, by moves of ±0.02 Å, with symmetry used for equivalent atoms. In r²SCAN's small supercell that was done for the nearest 17 atoms, out to about the second neighbours, and every method takes the outer ones' part from there. HSE06 and PBEsol take the change from the small supercell to the large one from r²SCAN. Further out, to about 8 Å, the change in the force constants comes from the defect's strain and the pure crystal's third-order constants.", "Each phonon's rate of scattering is the T-matrix's, which holds to all orders for one defect in an endless crystal (after Mingo and others, 2010). It's averaged over the defect's orientations, multiplied by the concentration, and added to the phonon's other rates. A rate that is given for a frequency is a weighted mean over the phonons within about 12% of it, each scaled to it as the fourth power (or within about 20% and as the square, for the pure crystal's). So near a sharp resonance it can be far from the rate at that very frequency. Mass and bonds interfere, so their separate parts don't add up to the whole. A resonance here is a frequency at which one scattering channel's phase shift rises through an odd multiple of π/2, where that channel scatters as strongly as it can. It may be sharp or very broad, and is counted only if the shift goes on by at least 0.1π before it falls back. The shifts are found with the crystal's spectrum smoothed over about 0.2% of its highest frequency, so a resonance that needs a sharper feature of that spectrum, such as a flat band's edge, isn't counted. In 200 tests on coarser grids of frequencies and wavevectors, 96% gave the same result within 3%. In the others the lowest resonance moved by up to 60%, or was found on only one grid.", "The pure crystal was relaxed in each method, at 0 K and with no thermal expansion. HSE06's was relaxed in r²SCAN with the hybrid's change in the forces and stress added, as found in a supercell of 64 atoms.", "Its harmonic force constants come from moving each atom by ±0.02 Å, in r²SCAN in a supercell of 216 atoms. HSE06's and PBEsol's are those, plus the method's own difference from r²SCAN in 64 atoms. Each supercell has one k-point, away from Γ, and a cutoff of 420 eV. The dipoles' long-range part has VASP's Born charges in PBEsol, and the electronic permittivity in r²SCAN from our DFT code. It's multiplied by 1.02 in HSE06 and 0.92 in PBEsol, as fitted to their distant force constants.", "Its third- and fourth-order constants were fitted to the forces in small, randomly shaken supercells, in r²SCAN and in PBEsol. HSE06 has no fit of its own. It takes r²SCAN's, with the third order multiplied by 1.02, the ratio of the two methods' cubic forces in one shaken supercell.", "The conductivity is the lattice's alone, with three-phonon, four-phonon and natural isotope scattering, and is a mean over directions unless one is named. Relaxation times were summed over a mesh of 29,791 wavevectors, except in the three lowest branches, which our own script summed over 6,000 distinct ones that crowd towards Γ. There the three- and four-phonon rates are interpolated, with the three-phonon ones near Γ calculated on meshes two and four times as fine. For longer waves than were calculated, both are taken to fall as the square of the frequency. What the full solution of the Boltzmann equation adds to the relaxation times' result was taken from a mesh of 9,261 wavevectors, and the tunnelling between branches was added."], "known_error": "This method missed our pass mark against measurements at 300 K. For 11 impurities that give few free carriers, r²SCAN's added thermal resistivity is typically off by a factor of 1.6, either way, where the mark was 1.5. The worst three are off by 2.5 to 3, and the conductivity itself typically by 22%. Of 21 pairs of their samples that differ clearly, 15 are in the right order. A twelfth impurity gave no result. It's much worse for dopants that give free carriers. For five in Si, 3C-SiC and GaN, the measured added resistivity is typically four times r²SCAN's, and can be far more, probably because the carriers' own scattering is left out. So these values aren't those of a crystal with that many free carriers. The change in the force constants is cut off beyond the nearest atoms, in every method alike. Against r²SCAN's own forces for a frozen sound wave, on ten dopants, that put the bonds' part of the scattering off by about 10% in the middle of the acoustic band, and by a typical factor of 1.5 (2.7 at worst) at the lowest frequencies tested, either way. Against published calculations of 12 defects, r²SCAN's added resistivity is within 40% for nine. For three shallow dopants it's about two to four times smaller than theirs, which we haven't explained."}, "results": {"r²SCAN": {"mean_conductivity_at_300_K_without_free_carriers_W_per_m_K": {"pure": 477, "1e17 per cm³": 475, "1e18 per cm³": 461, "1e19 per cm³": 386, "1e20 per cm³": 180, "1e21 per cm³": 43.9}, "defects_per_cm3_that_lower_it_by": {"a tenth": 4.1e+18, "half": 5.5e+19}, "with_1e20_defects_per_cm3": {"fall_at_300_K_percent": 62, "added_thermal_resistivity_at_300_K_m_K_per_kW": 3.4, "conductivity_at_300_K_with_part_of_the_scattering_W_per_m_K": {"the change of mass alone": 180, "the change of the bonds alone": 239}, "other_conductivities_W_per_m_K": {"at 200 K": {"pure": 921, "with_defects": 226}, "at 400 K": {"pure": 317, "with_defects": 150}, "at 600 K": {"pure": 190, "with_defects": 112}, "with boundaries that limit free paths to 20 nm, at 300 K": {"pure": 37.9, "with_defects": 29.6}, "with boundaries that limit free paths to 100 nm, at 300 K": {"pure": 115, "with_defects": 66.4}, "with boundaries that limit free paths to 1000 nm, at 300 K": {"pure": 282, "with_defects": 114}}, "below_which_half_of_the_heat_is_carried_by_relaxation_times_at_300_K": {"frequency_THz": {"pure": 5.7}, "free_path_nm": {"pure": 470}}, "mean_scattering_rates_of_phonons_at_300_K_per_ns": {"2 THz": {"by_the_defects": 5.4, "by_their_mass_alone": 0.94, "by_their_bonds_alone": 0.21, "in_the_pure_crystal": 1.9}, "3 THz": {"by_the_defects": 150, "by_their_mass_alone": 7.2, "by_their_bonds_alone": 1.6, "in_the_pure_crystal": 9.2}, "4 THz": {"by_the_defects": 18, "by_their_mass_alone": 48, "by_their_bonds_alone": 26, "in_the_pure_crystal": 8.1}, "6 THz": {"by_the_defects": 32, "by_their_mass_alone": 350, "by_their_bonds_alone": 43, "in_the_pure_crystal": 25}, "8 THz": {"by_the_defects": 96, "by_their_mass_alone": 89, "by_their_bonds_alone": 90, "in_the_pure_crystal": 28}, "12 THz": {"by_the_defects": 120, "by_their_mass_alone": 71, "by_their_bonds_alone": 98, "in_the_pure_crystal": 100}}}, "lowest_resonance": {"frequency_THz": 2.7}, "the_guest's_neighbours": [{"to": "4 Si", "distance_Å": 2.23, "stretching_constant_eV_per_Å2": 13.5}], "C's_neighbours_in_the_pure_crystal": [{"to": "4 Si", "distance_Å": 1.89, "stretching_constant_eV_per_Å2": 10.0}], "principal_stiffnesses_against_moving_that_atom_alone_eV_per_Å2": {"Pd": [18.1, 18.1, 18.1], "C in the pure crystal": [25.4, 25.4, 25.4]}}, "HSE06": {"mean_conductivity_at_300_K_without_free_carriers_W_per_m_K": {"pure": 517, "1e17 per cm³": 512, "1e18 per cm³": 496, "1e19 per cm³": 412, "1e20 per cm³": 188, "1e21 per cm³": 44.0}, "defects_per_cm3_that_lower_it_by": {"a tenth": 3.6e+18, "half": 5.1e+19}, "with_1e20_defects_per_cm3": {"fall_at_300_K_percent": 64, "added_thermal_resistivity_at_300_K_m_K_per_kW": 3.4, "conductivity_at_300_K_with_part_of_the_scattering_W_per_m_K": {"the change of mass alone": 187, "the change of the bonds alone": 244}, "other_conductivities_W_per_m_K": {"at 200 K": {"pure": 986, "with_defects": 233}, "at 400 K": {"pure": 344, "with_defects": 157}, "at 600 K": {"pure": 207, "with_defects": 118}, "with boundaries that limit free paths to 20 nm, at 300 K": {"pure": 39.1, "with_defects": 30.3}, "with boundaries that limit free paths to 100 nm, at 300 K": {"pure": 121, "with_defects": 69.0}, "with boundaries that limit free paths to 1000 nm, at 300 K": {"pure": 305, "with_defects": 123}}, "below_which_half_of_the_heat_is_carried_by_relaxation_times_at_300_K": {"frequency_THz": {"pure": 5.8}, "free_path_nm": {"pure": 510}}, "mean_scattering_rates_of_phonons_at_300_K_per_ns": {"2 THz": {"by_the_defects": 41, "by_their_mass_alone": 0.94, "by_their_bonds_alone": 0.3, "in_the_pure_crystal": 1.9}, "3 THz": {"by_the_defects": 16, "by_their_mass_alone": 7.3, "by_their_bonds_alone": 3.7, "in_the_pure_crystal": 8.5}, "4 THz": {"by_the_defects": 12, "by_their_mass_alone": 48, "by_their_bonds_alone": 420, "in_the_pure_crystal": 7.4}, "6 THz": {"by_the_defects": 31, "by_their_mass_alone": 350, "by_their_bonds_alone": 30, "in_the_pure_crystal": 22}, "8 THz": {"by_the_defects": 100, "by_their_mass_alone": 89, "by_their_bonds_alone": 92, "in_the_pure_crystal": 28}, "12 THz": {"by_the_defects": 130, "by_their_mass_alone": 70, "by_their_bonds_alone": 100, "in_the_pure_crystal": 91}}}, "lowest_resonance": {"frequency_THz": 2.3}, "the_guest's_neighbours": [{"to": "4 Si", "distance_Å": 2.22, "stretching_constant_eV_per_Å2": 13.7}], "C's_neighbours_in_the_pure_crystal": [{"to": "4 Si", "distance_Å": 1.88, "stretching_constant_eV_per_Å2": 10.5}], "principal_stiffnesses_against_moving_that_atom_alone_eV_per_Å2": {"Pd": [17.0, 17.0, 17.0], "C in the pure crystal": [26.1, 26.1, 26.1]}}, "PBEsol": {"mean_conductivity_at_300_K_without_free_carriers_W_per_m_K": {"pure": 463, "1e17 per cm³": 461, "1e18 per cm³": 448, "1e19 per cm³": 375, "1e20 per cm³": 173, "1e21 per cm³": 41.7}, "defects_per_cm3_that_lower_it_by": {"a tenth": 4.2e+18, "half": 5.4e+19}, "with_1e20_defects_per_cm3": {"fall_at_300_K_percent": 63, "added_thermal_resistivity_at_300_K_m_K_per_kW": 3.6, "conductivity_at_300_K_with_part_of_the_scattering_W_per_m_K": {"the change of mass alone": 170, "the change of the bonds alone": 221}, "other_conductivities_W_per_m_K": {"at 200 K": {"pure": 892, "with_defects": 216}, "at 400 K": {"pure": 306, "with_defects": 144}, "at 600 K": {"pure": 182, "with_defects": 108}, "with boundaries that limit free paths to 20 nm, at 300 K": {"pure": 37.5, "with_defects": 29.1}, "with boundaries that limit free paths to 100 nm, at 300 K": {"pure": 113, "with_defects": 65.2}, "with boundaries that limit free paths to 1000 nm, at 300 K": {"pure": 279, "with_defects": 113}}, "below_which_half_of_the_heat_is_carried_by_relaxation_times_at_300_K": {"frequency_THz": {"pure": 5.5}, "free_path_nm": {"pure": 510}}, "mean_scattering_rates_of_phonons_at_300_K_per_ns": {"2 THz": {"by_the_defects": 12, "by_their_mass_alone": 1.1, "by_their_bonds_alone": 0.27, "in_the_pure_crystal": 2.6}, "3 THz": {"by_the_defects": 35, "by_their_mass_alone": 9.1, "by_their_bonds_alone": 2.5, "in_the_pure_crystal": 8.7}, "4 THz": {"by_the_defects": 15, "by_their_mass_alone": 69, "by_their_bonds_alone": 180, "in_the_pure_crystal": 7.2}, "6 THz": {"by_the_defects": 36, "by_their_mass_alone": 260, "by_their_bonds_alone": 39, "in_the_pure_crystal": 25}, "8 THz": {"by_the_defects": 110, "by_their_mass_alone": 79, "by_their_bonds_alone": 110, "in_the_pure_crystal": 32}, "12 THz": {"by_the_defects": 130, "by_their_mass_alone": 83, "by_their_bonds_alone": 92, "in_the_pure_crystal": 100}}}, "lowest_resonance": {"frequency_THz": 2.4}, "the_guest's_neighbours": [{"to": "4 Si", "distance_Å": 2.23, "stretching_constant_eV_per_Å2": 13.3}], "C's_neighbours_in_the_pure_crystal": [{"to": "4 Si", "distance_Å": 1.89, "stretching_constant_eV_per_Å2": 10.1}], "principal_stiffnesses_against_moving_that_atom_alone_eV_per_Å2": {"Pd": [17.0, 17.0, 17.0], "C in the pure crystal": [24.3, 24.3, 24.3]}}}, "agreement": "At 300 K, 1e20 of these defects per cm³ lower the mean conductivity by 62% in r²SCAN, 64% in HSE06 and 63% in PBEsol. So the methods agree closely on the added resistivity, whose largest value is 1.07 times the smallest. Beside that of the C that it replaces, the guest's mean stiffness is 29% lower in r²SCAN, 35% lower in HSE06 and 30% lower in PBEsol. In every method the change of mass alone scatters more than that of the bonds. The lowest resonance is at 2.7 THz in r²SCAN, 2.3 THz in HSE06 and 2.4 THz in PBEsol.", "structure": {"host": {"cell_in_Å": {"r²SCAN": {"a": 4.354}, "HSE06": {"a": 4.344}, "PBEsol": {"a": 4.358}}, "sites_in_r²SCAN": [["Si", "4a", 0.0, 0.0, 0.0], ["C", "4c", 0.25, 0.25, 0.25]], "starting_structure": "a measured one from the Crystallography Open Database"}, "the_guest's_place_in_r²SCAN_as_fractions_of_the_cell": [0.249, 0.249, 0.251], "nearby_atoms_in_r²SCAN_in_Å_from_the_guest_with_x_along_a_and_y_in_the_plane_of_a_and_b": [["Pd", 0.0, 0.0, 0.0], ["Si", -1.28, -1.28, -1.29], ["Si", 1.29, 1.29, -1.29], ["Si", 1.29, -1.28, 1.28], ["Si", -1.28, 1.29, 1.28], ["C", -2.21, -2.21, 0.0], ["C", 0.0, -2.21, 2.21], ["C", -2.21, 0.0, 2.21], ["C", 2.22, 2.22, 0.0], ["C", -2.21, 0.01, -2.22], ["C", 0.0, 2.22, -2.22], ["C", 2.22, 0.01, 2.21], ["C", 2.22, -2.21, -0.01], ["C", 0.01, -2.21, -2.22], ["C", 2.22, 0.0, -2.22], ["C", -2.21, 2.22, -0.01], ["C", 0.01, 2.22, 2.21]]}, "notes": {"on all the methods": ["These values are for this defect alone, spread at random, with no clusters or precipitates. The higher concentrations may be far more than the crystal can dissolve.", "A charged defect comes with free carriers or with other defects that balance its charge, and their own scattering is left out, as is any heat that carriers conduct. For a shallow dopant, the free carriers can scatter more than the dopant does.", "The charge's pull on the ions is included only within the supercell. In 16 tests in r²SCAN, carrying it on to 11 Å by Coulomb's law typically raised the added resistivity by about 10% (from −4 to +21%), so it's probably a little low here, unless other charges screen that pull. The rates at the lowest frequencies typically rose by half, and at most nearly threefold, while some others fell. In 56 more tests it moved the lowest resonance by over 10% in about a tenth, and at most by a factor of two.", "Spin–orbit coupling is left out.", "In r²SCAN, the added resistivity at 1e20 per cm³ changes by 6.9% without the finest mesh of wavevectors, by relaxation times, and by 3.9% if the second neighbours' own force constants come from the strain alone.", "In the small supercell, one k-point leaves a force of up to 0.19 eV/Å in r²SCAN on the structure that was relaxed with several. So the defect feels its periodic images strongly there, and the other methods' differences from r²SCAN are less sure.", "The pure crystal's own force constants and scattering rates were calculated once beforehand, in 93 core-hours, which the runs below leave out.", "VASP prints its BRMIX warning once in a charged cell's first, rough run, since that starts from neutral atoms' density. That one is harmless."]}, "run_times": ["r²SCAN relaxation in VASP, 2 runs (64 to 216 atoms): 190 to 604 s each on 32 vCPUs (AMD EPYC).", "r²SCAN relaxation in VASP (64 atoms): 57 s on 16 vCPUs (AMD EPYC).", "r²SCAN force constants in VASP (64 atoms): 420 s on 16 vCPUs (Intel Xeon).", "the change in the force constants, and the supercell's stability, 4 runs: 2 s each on 4 vCPUs (AMD EPYC, Intel Xeon).", "r²SCAN force constants in VASP, 2 runs (216 atoms): 742 to 1,047 s each on 32 vCPUs (AMD EPYC, Intel Xeon).", "the change in the force constants, matched between the supercells, 3 runs: 1 s each on 4 vCPUs (Intel Xeon).", "the T-matrix, and the Boltzmann equation in phono3py, 3 runs: 349 to 452 s each on 16 vCPUs (AMD EPYC, Intel Xeon).", "the scattering's phase shifts, for any resonances, 3 runs: 67 to 86 s each on 16 vCPUs (AMD EPYC, Intel Xeon).", "HSE06 relaxation in VASP (64 atoms): 162 s on 16 vCPUs (AMD EPYC).", "HSE06 force constants in VASP (64 atoms): 747 s on 16 vCPUs (AMD EPYC).", "PBEsol relaxation in VASP (64 atoms): 56 s on 16 vCPUs (AMD EPYC).", "PBEsol force constants in VASP (64 atoms): 154 s on 16 vCPUs (AMD EPYC)."]}